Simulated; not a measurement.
{"formula": "C21H14N2O3", "space_group": "P-1", "property": "electric field gradients and quadrupole couplings", "method": {"name": "r²SCAN+rVV10", "program": "dft", "known_error": "In our tests on 74 crystals, 83 quadrupole couplings of various elements lay typically 10% from the measured ones, and within 25% four times in five, though small ones can be far off."}, "notes": ["The gradients are for atoms at rest. Vzz is the tensor's principal value of largest size. A coupling is the size of eQVzz/h, for the isotope's tabulated quadrupole moment Q (Stone, IAEA, INDC(NDS)-0833, 2021). A site's number counts its element's sites in the structure's order.", "Our tests had no ²H, and no ¹⁴N in a molecule. Where water or a CH₃, NH₃ or NH₄ group turns, a measured coupling is an average, and can be far smaller."], "caution": "Some of these results are doubtful; see the notes after them.", "values": {"sites": {"C1": {"Vzz_1e21_V_per_m2": 3.45, "asymmetry": 0.04}, "C2": {"Vzz_1e21_V_per_m2": -2.83, "asymmetry": 0.13}, "C3": {"Vzz_1e21_V_per_m2": 3.31, "asymmetry": 0.11}, "C4": {"Vzz_1e21_V_per_m2": 2.84, "asymmetry": 0.16}, "C5": {"Vzz_1e21_V_per_m2": -0.32, "asymmetry": 0.6}, "C6": {"Vzz_1e21_V_per_m2": -0.63, "asymmetry": 0.97}, "C7": {"Vzz_1e21_V_per_m2": 2.95, "asymmetry": 0.12}, "C8": {"Vzz_1e21_V_per_m2": -3.57, "asymmetry": 0.41}, "C9": {"Vzz_1e21_V_per_m2": 2.4, "asymmetry": 0.42}, "C10": {"Vzz_1e21_V_per_m2": -3.79, "asymmetry": 0.34}, "C11": {"Vzz_1e21_V_per_m2": 2.94, "asymmetry": 0.16}, "C12": {"Vzz_1e21_V_per_m2": 2.44, "asymmetry": 0.48}, "C13": {"Vzz_1e21_V_per_m2": 1.7, "asymmetry": 0.45}, "C14": {"Vzz_1e21_V_per_m2": 3.53, "asymmetry": 0.96}, "C15": {"Vzz_1e21_V_per_m2": 4.74, "asymmetry": 0.1}, "C16": {"Vzz_1e21_V_per_m2": 3.4, "asymmetry": 0.09}, "C17": {"Vzz_1e21_V_per_m2": 2.78, "asymmetry": 0.35}, "C18": {"Vzz_1e21_V_per_m2": 3.85, "asymmetry": 0.15}, "C19": {"Vzz_1e21_V_per_m2": 2.81, "asymmetry": 0.25}, "C20": {"Vzz_1e21_V_per_m2": 2.58, "asymmetry": 0.1}, "C21": {"Vzz_1e21_V_per_m2": 3.19, "asymmetry": 0.11}, "H1": {"Vzz_1e21_V_per_m2": 2.83, "asymmetry": 0.05, "isotope": "2H", "quadrupole_coupling_size_MHz": 0.195, "highest_NQR_line_MHz": 0.149}, "H2": {"Vzz_1e21_V_per_m2": 2.9, "asymmetry": 0.06, "isotope": "2H", "quadrupole_coupling_size_MHz": 0.2, "highest_NQR_line_MHz": 0.153}, "H3": {"Vzz_1e21_V_per_m2": 2.78, "asymmetry": 0.05, "isotope": "2H", "quadrupole_coupling_size_MHz": 0.192, "highest_NQR_line_MHz": 0.146}, "H4": {"Vzz_1e21_V_per_m2": 2.63, "asymmetry": 0.06, "isotope": "2H", "quadrupole_coupling_size_MHz": 0.182, "highest_NQR_line_MHz": 0.139}, "H5": {"Vzz_1e21_V_per_m2": 2.9, "asymmetry": 0.06, "isotope": "2H", "quadrupole_coupling_size_MHz": 0.2, "highest_NQR_line_MHz": 0.153}, "H6": {"Vzz_1e21_V_per_m2": 2.91, "asymmetry": 0.06, "isotope": "2H", "quadrupole_coupling_size_MHz": 0.201, "highest_NQR_line_MHz": 0.154}, "H7": {"Vzz_1e21_V_per_m2": 2.66, "asymmetry": 0.07, "isotope": "2H", "quadrupole_coupling_size_MHz": 0.184, "highest_NQR_line_MHz": 0.141}, "H8": {"Vzz_1e21_V_per_m2": 2.88, "asymmetry": 0.08, "isotope": "2H", "quadrupole_coupling_size_MHz": 0.199, "highest_NQR_line_MHz": 0.153}, "H9": {"Vzz_1e21_V_per_m2": 2.75, "asymmetry": 0.06, "isotope": "2H", "quadrupole_coupling_size_MHz": 0.19, "highest_NQR_line_MHz": 0.145}, "H10": {"Vzz_1e21_V_per_m2": 2.62, "asymmetry": 0.05, "isotope": "2H", "quadrupole_coupling_size_MHz": 0.181, "highest_NQR_line_MHz": 0.138}, "H11": {"Vzz_1e21_V_per_m2": 2.89, "asymmetry": 0.04, "isotope": "2H", "quadrupole_coupling_size_MHz": 0.2, "highest_NQR_line_MHz": 0.152}, "H12": {"Vzz_1e21_V_per_m2": 2.88, "asymmetry": 0.05, "isotope": "2H", "quadrupole_coupling_size_MHz": 0.199, "highest_NQR_line_MHz": 0.152}, "H13": {"Vzz_1e21_V_per_m2": 2.91, "asymmetry": 0.1, "isotope": "2H", "quadrupole_coupling_size_MHz": 0.201, "highest_NQR_line_MHz": 0.156}, "H14": {"Vzz_1e21_V_per_m2": 2.73, "asymmetry": 0.08, "isotope": "2H", "quadrupole_coupling_size_MHz": 0.189, "highest_NQR_line_MHz": 0.145}, "O1": {"Vzz_1e21_V_per_m2": 15.5, "asymmetry": 0.21, "isotope": "17O", "quadrupole_coupling_size_MHz": 9.59, "highest_NQR_line_MHz": 2.85}, "O2": {"Vzz_1e21_V_per_m2": -13.6, "asymmetry": 0.27, "isotope": "17O", "quadrupole_coupling_size_MHz": 8.42, "highest_NQR_line_MHz": 2.49}, "O3": {"Vzz_1e21_V_per_m2": -18.3, "asymmetry": 0.32, "isotope": "17O", "quadrupole_coupling_size_MHz": 11.3, "highest_NQR_line_MHz": 3.33}, "N1": {"Vzz_1e21_V_per_m2": -6.32, "asymmetry": 0.68, "Vzz_axis": "at 48° to its shortest bond (to C)", "isotope": "14N", "quadrupole_coupling_size_MHz": 3.13, "highest_NQR_line_MHz": 2.87}, "N2": {"Vzz_1e21_V_per_m2": -4.46, "asymmetry": 0.14, "Vzz_axis": "at 89° to its shortest bond (to C)", "isotope": "14N", "quadrupole_coupling_size_MHz": 2.2, "highest_NQR_line_MHz": 1.73}}}, "structure": {"cell": {"a": 5.274, "b": 9.61, "c": 14.906, "alpha": 95.46, "beta": 92.72, "gamma": 90.72}, "sites": [["C", "2i", 0.0453, 0.2292, 0.0264], ["C", "2i", 0.0189, 0.2017, 0.6409], ["C", "2i", 0.0535, 0.3211, 0.8819], ["C", "2i", 0.0959, 0.555, 0.3234], ["C", "2i", 0.0895, 0.483, 0.615], ["C", "2i", 0.1242, 0.694, 0.3091], ["C", "2i", 0.1552, 0.3164, 0.9692], ["C", "2i", 0.1428, 0.6248, 0.5982], ["C", "2i", 0.162, 0.7592, 0.1479], ["C", "2i", 0.1875, 0.3034, 0.3033], ["C", "2i", 0.1692, 0.8517, 0.0033], ["C", "2i", 0.2103, 0.0076, 0.5891], ["C", "2i", 0.2387, 0.4394, 0.281], ["C", "2i", 0.2349, 0.3811, 0.5711], ["C", "2i", 0.2787, 0.7572, 0.2404], ["C", "2i", 0.2739, 0.8451, 0.0896], ["C", "2i", 0.3233, 0.1883, 0.2698], ["C", "2i", 0.3314, 0.1271, 0.5427], ["C", "2i", 0.4361, 0.4542, 0.2225], ["C", "2i", 0.4242, 0.6588, 0.8103], ["C", "2i", 0.5208, 0.2079, 0.2142], ["H", "2i", 0.1276, 0.2236, 0.094], ["H", "2i", 0.1394, 0.387, 0.8363], ["H", "2i", 0.1352, 0.9236, 0.5405], ["H", "2i", 0.2702, 0.0864, 0.2898], ["H", "2i", 0.3217, 0.3793, 0.9927], ["H", "2i", 0.2528, 0.9207, 0.959], ["H", "2i", 0.2947, 0.1178, 0.4696], ["H", "2i", 0.2703, 0.6429, 0.8541], ["H", "2i", 0.3492, 0.9599, 0.6328], ["H", "2i", 0.3819, 0.4054, 0.5264], ["H", "2i", 0.4417, 0.9058, 0.1141], ["H", "2i", 0.3655, 0.8806, 0.8086], ["H", "2i", 0.4861, 0.5569, 0.2044], ["H", "2i", 0.4657, 0.8587, 0.4418], ["O", "2i", -0.0042, 0.7266, 0.6392], ["O", "2i", 0.3035, 0.6641, 0.5499], ["O", "2i", 0.485, 0.8126, 0.2613], ["N", "2i", 0.0089, 0.0683, 0.644], ["N", "2i", 0.1976, 0.2486, 0.5831]], "relaxed_in": "r²SCAN+rVV10", "starting_structure": "a measured one from the Crystallography Open Database"}, "ground_state": {"method": "r²SCAN+rVV10", "program": "dft", "energy_above_hull_meV_per_atom": 235, "magnetic_order": "none"}, "notes_on_the_results": {"notes": ["By Löwdin's projections, N1's p orbital along the axis of Vzz holds 1.55 electrons, and the two across it 1.20 each on average; N2's p orbital along the axis of Vzz holds 1.43 electrons, and the two across it 1.20 each on average. These counts move charge from anions to cations, so they compare only between sites with like neighbours, and to about 0.03 electron. In our tests such counts followed large changes of a gradient, but not always those of about 10%.", "Where the asymmetry is near 1, Vzz's sign and axis say little.", "The remaining notes are on the crystal's structure and ground state.", "Its volume ends 8% smaller than in the measured structure from which it began. The calculation leaves out thermal and zero-point expansion.", "In our tests on crystals of molecules, so narrow a gap in r²SCAN+rVV10 was typically 25 to 40% narrower than HSE06's, which may itself be too narrow."]}, "run_times": {"this_property": ["r²SCAN+rVV10 single point with electric field gradients (80 atoms, 56 k-points): 47 s on 16 vCPUs (Intel Xeon).", "r²SCAN+rVV10 single point (80 atoms, 56 k-points): 62 s on 16 vCPUs (Intel Xeon).", "Together these used 29 vCPU-minutes."]}}